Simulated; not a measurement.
{"film": "amorphous Ga–Zn oxide (Ga:Zn = 1:1)", "defect": "one N in place of an O", "series": "N atoms in place of O in amorphous Ga–Zn oxide (Ga:Zn = 1:1), from site to site", "method": "Plane-wave PAW DFT in our DFT code, at the one k-point (¼, ¼, ¼) and at the film's own fixed lattice. r²SCAN found the structures, with the middle of a smooth cutoff at 330 eV in the searches and then at 540 eV. HSE06, DD-PBE0 and HISS are single points at those structures, at 510 eV. DD-PBE0 has 1/ε∞ = 0.306 of exact exchange, by the film's calculated ε∞, and HISS is a double range-separated hybrid. An even number of electrons was relaxed without spin, and then tested for a lower magnetic state in r²SCAN, but not in the hybrids. \"HSE06, relaxed\" is no single point, but has each structure converged again in HSE06. At each charge DFT relaxed starting structures about the site. Where a first round of those gave a form of the wanted sort, with an even number of electrons, a learned potential proposed more. The lowest form of that sort was taken, which needn't be the lowest in the cell. Where hops were searched, it then settled, step by step, into any lower minimum that it reaches with its charge kept, either over less than 0.2 eV or, if that minimum is no hop away, by a way no higher than its lowest hop. The film wasn't annealed about it. At −1 it's the ion N³⁻ at the chosen O's site, or within 2.5 Å of it. At 0 that N has one hole, and at +1 it's bonded to a neighbouring O, wherever the two then lie. A lone N with two holes, or one that is bonded to several O, wasn't searched. A single hole counts as trapped if two atoms have at least 0.45 of its spin in r²SCAN, by Hirshfeld's moments. r²SCAN tends to spread a hole, and to distort the film too little about it. It may find none where a hybrid would, and the hybrids' single points may bind one too weakly. That, or a missed form, would make the correlation energy U too low. A formation energy has the Fermi level at the same method's conduction edge, counts N from ½N₂ and O from ½O₂ at rest, and has Kumagai and Oba's correction for a charge's images. A level (q/q′) is the Fermi level at which those charges' lowest forms tie. Unless they say otherwise, levels are counted from the same method's conduction edge in the perfect cell, with its atoms at rest, so a positive one is in the band. The valence edge is that cell's highest filled level, and a level under it means that the holes would rather be in the band. Two charges' forms may lie at different places, and what is calculated from both then includes the energy of that move. The edges are from a 2×2×2 mesh through Γ. Electrons that spread over more than a quarter of the atoms are the band's, and give no value. Atoms' charges and spins, lengths and harmonic wavenumbers are r²SCAN's, the last with all but the defect's own atoms held. A free energy adds the ideal gases, those atoms' modes and an O₂'s spin states, less the chosen O's three modes for each O of the film that those atoms include or replace, and no other change in the film's vibrations or edges. To see whether the glass itself had relaxed, each of r²SCAN's forms was undone and relaxed, which can miss a gain. A form one hop away wasn't, and may include one. It's the end of a hop that was recorded, and others may end lower. In, Ga and Zn count as bonded to O, F or N within 2.65, 2.35 and 2.5 Å, and to Cl within 0.35 more. Two anions are bonded within 2.1 Å, or 2.3 with Cl. A metal's count of O leaves out an added O₂. Its bond to O is broken or made if it passes that length by 0.15 Å on both sides. Coordinates are in Å from the middle of the defect's anions, or from the O that has most of a lone hole, as are a form's distances to the chosen site and to other forms. The film's change leaves out any atom that is added or taken out, with its bonds.", "film's_making": "The film is modelled by 8 cubic, periodic and stoichiometric cells of 162 atoms, with no surface and no hydrogen of their own. A learned potential cooled each from a melt, at 10 K/ps from 1,900 to 700 K, at no pressure. r²SCAN relaxed the cells to zero pressure, though a cube keeps a shear stress of about 1 GPa, and aged them: it put a vacancy (neutral, and +2) or a proton at each O, or a hydride beside each metal atom, relaxed, undid that and relaxed again, and kept any form that was over 0.04 eV lower with no O–O or metal–metal bond. A wider search can still find lower ones. A sputtered or ALD film isn't made so, and its structure may differ.", "known_errors": "At 30 sites of ten such defects in three compositions, r²SCAN's search was repeated with up to twice the starts and other random shakes. Of their 55 forms, 51 kept their energy within 0.05 eV. The other four differed by 0.3 to 0.5 eV (20 to 35% of r²SCAN's mean gap), two each way, so a search can miss a lower form. In cells four times as large, relaxed again in r²SCAN at the lower cutoff and with no new search, 55 formation energies moved by 0.13 eV, and 39 levels by 0.12 (root mean squares; both about 9% of that gap). Those of charged added O, of two holes and of two trapped electrons moved by up to 0.5. At the same structures, 16 r²SCAN levels differed in VASP by 0.04 eV, and 47 formation energies by 0.08 (root mean squares; 3 and 6% of that gap). From each method's conduction edge, 27 two-electron levels of added O, and of N, F or Cl in an O's place, lay on average 0.60 eV higher in r²SCAN than in the RPA with G₀W₀'s edge, and 0.42 higher in HSE06 (20 and 14% of G₀W₀'s gap). DD-PBE0's and HISS's differed from the RPA's by 2 and 4% of it (root mean squares).", "lab_check": "No energy or level of this defect in an amorphous film was compared with a measurement, so those and their trends with composition are unchecked. In crystals, the enthalpies of making Zn₃N₂, GaN and InN from their metals' oxides and N₂, with O₂ given off, were compared with measured ones, at 298 K and with r²SCAN's harmonic modes. HSE06's were 8% too low (0.39 eV for each N; a root mean square), which misses our bar of 0.2 eV, DD-PBE0's 8%, r²SCAN's 6% and HISS's 3%. HSE06's changes between metals were off by 22% of the measured changes, within our bar of 50%. In crystalline ZnO, the (0/−1) level's depth under the conduction edge was compared with a measured optical threshold. HSE06's was 45% too shallow (0.95 eV), which misses our bar of 0.3 eV, r²SCAN's 72%, DD-PBE0's 30% and HISS's 27%, though a threshold can overstate a level's depth. There HSE06 puts most of the neutral form's hole on N, as is observed. The level's change between oxides is unchecked. HSE06's gap of amorphous InGaZnO₄ is 21% under measured ones, and DD-PBE0's and HISS's are 8 to 9% over.", "cell": {"atoms": "Ga36 Zn36 O90", "side_Å": 12.64, "film's_density_g/cm³": 5.17}, "site": "cell 4, site 72 (Ga2Zn), an O that was chosen at random, apart from its cell's others", "that_O_in_the_perfect_film": {"its_metals_(and_how_many_O_each_has)": "Ga at 1.85 Å (4 O), Ga at 1.89 Å (4 O), Zn at 1.97 Å (4 O)", "Bader_charge_e": -1.34, "electron's_potential_energy_over_the_mean_at_O_eV": -0.13, "atoms_within_3.5_Å_of_it_xyz": "O 0.00 0.00 0.00; Ga -1.64 0.73 -0.45; Ga 1.29 -0.73 1.17; Zn 1.10 1.38 -0.88; Zn -1.41 -1.17 1.83; O -0.21 1.38 -2.29; O -2.61 0.12 0.98; O 2.45 0.68 1.25; O 0.36 -0.86 2.74; O 1.87 -2.27 0.48; O -2.53 -0.05 -1.92; O -1.93 2.55 -0.68; O 1.08 3.15 0.07; Ga -1.09 0.06 -3.16; O -0.86 -3.00 1.27; Zn 0.53 -3.41 -0.23"}, "cell's_gap_eV": {"r²SCAN": 1.6, "HSE06": 2.83, "DD-PBE0": 4.1, "HISS": 3.76, "HSE06, relaxed": 2.86}, "calculated_static_permittivity_in_the_correction": 10.8, "charges": [{"charge": "+1", "starting_structures": "42, of which 3 shared their charge with a band, or had no bond to hold it", "it_is": "N bonded to an O", "bonds": ["O–N at 1.481 Å"], "its_anions": [{"atom": "O", "its_metals_(and_how_many_O_each_has)": "Ga at 1.85 Å (4 O)", "Bader_charge_e": -0.83}, {"atom": "N", "its_metals_(and_how_many_O_each_has)": "Ga at 1.89 Å (3 O), Ga at 1.98 Å (3 O), Zn at 1.99 Å (3 O)", "Bader_charge_e": -0.93}], "from_the_chosen_site_Å": 1.31, "film's_change": {"furthest_move": "O by 1.76 Å", "move_over_0.5_Å": "2 O, 2 Zn and 2 Ga", "bonds_broken": "1 Ga–O and 4 Zn–O", "bonds_made": "2 Zn–O"}, "atoms_within_3.5_Å_xyz": "O 0.05 -0.38 -0.63; N -0.05 0.38 0.63; Ga -1.89 0.73 0.86; Zn 0.90 2.05 0.10; Ga -1.35 -0.43 -1.84; Ga 0.97 -0.54 2.07; O -2.79 -0.06 -0.61; O 1.58 -2.16 1.57; O -0.25 -1.51 -2.92; O 2.83 1.75 -0.17; O -2.20 2.53 0.57; O 2.28 0.67 2.52", "its_own_atoms'_wavenumbers_cm⁻¹": [884, 705, 531, 507, 347, 179], "formation_energy_eV": {"r²SCAN": 6.13, "HSE06": 6.35, "DD-PBE0": 6.94, "HISS": 6.93, "HSE06, relaxed": 6.36}, "of_which_the_images'_correction_in_r²SCAN_eV": 0.08, "to_add_for_a_free_energy_eV": {"against": "1 bar of N₂ and 0.2 bar of O₂"}}, {"charge": "0", "starting_structures": "8, of which 1 shared their charge with a band, or had no bond to hold it, 4 spread the hole over many atoms and 1 trapped their charge on other atoms", "its_anions": [{"atom": "N", "its_metals_(and_how_many_O_each_has)": "Ga at 1.91 Å (3 O), Ga at 1.95 Å (3 O), Zn at 1.97 Å (3 O), Zn at 2.43 Å (4 O)", "Bader_charge_e": -1.21, "spin": 0.78}], "atoms_with_at_least_0.1_of_the_hole's_spin": [{"atom": "N", "its_metals_(and_how_many_O_each_has)": "Ga at 1.91 Å (3 O), Ga at 1.95 Å (3 O), Zn at 1.97 Å (3 O), Zn at 2.43 Å (4 O)", "Bader_charge_e": -1.21, "spin": 0.78, "is_the_defect's_own_atom": true}], "from_the_chosen_site_Å": 0.1, "film's_change": {"furthest_move": "O by 0.15 Å"}, "atoms_within_3.5_Å_xyz": "N 0.00 0.00 0.00; Ga -1.69 0.71 -0.56; Ga 1.38 -0.80 1.11; Zn 1.07 1.36 -0.95; Zn -1.33 -1.15 1.67; O -0.17 1.35 -2.43; O -2.65 0.10 0.88; O 0.42 -0.93 2.67; O 2.55 0.62 1.25; O 1.92 -2.34 0.38; O -2.53 -0.07 -2.05; O -1.93 2.52 -0.81; O 1.10 3.12 -0.02; O -0.83 -3.03 1.16; Ga -1.09 0.04 -3.29", "formation_energy_eV": {"r²SCAN": 4.55, "HSE06": 4.65, "DD-PBE0": 4.67, "HISS": 4.76, "HSE06, relaxed": 4.65}}, {"charge": "−1", "starting_structures": "25", "it_is": "a nitride ion", "its_anions": [{"atom": "N", "its_metals_(and_how_many_O_each_has)": "Ga at 1.90 Å (3 O), Ga at 1.93 Å (3 O), Zn at 1.97 Å (3 O), Zn at 2.10 Å (3 O)", "Bader_charge_e": -1.61}], "from_the_chosen_site_Å": 0.56, "film's_change": {"furthest_move": "Zn by 1.35 Å", "move_over_0.5_Å": "4 Zn", "bonds_broken": "1 Ga–O and 6 Zn–O", "bonds_made": "3 Zn–O"}, "atoms_within_3.5_Å_xyz": "N 0.00 0.00 0.00; Ga -1.57 1.06 -0.19; Ga 1.17 -0.26 1.51; Zn 1.21 0.74 -1.36; Zn 0.01 -2.10 -0.01; O -0.30 1.61 -2.23; Zn -1.60 -0.65 2.20; O 1.63 -1.99 1.12; O -2.68 0.64 1.25; O 0.15 -0.34 3.05; O 2.40 1.08 1.74; O -2.71 0.40 -1.62; O -1.19 -2.47 1.63; Ga -1.39 0.33 -2.95; O -0.55 -3.00 -1.59", "its_own_atoms'_wavenumbers_cm⁻¹": [720, 535, 422], "formation_energy_eV": {"r²SCAN": 3.27, "HSE06": 3.03, "DD-PBE0": 2.58, "HISS": 2.89, "HSE06, relaxed": 3.01}, "of_which_the_images'_correction_in_r²SCAN_eV": 0.1, "to_add_for_a_free_energy_eV": {"against": "1 bar of N₂ and 0.2 bar of O₂"}}], "between_the_charges'_forms_in_r²SCAN_Å": {"+1 and 0": 1.4, "+1 and −1": 1.1, "0 and −1": 0.6}, "levels_from_the_conduction_edge_eV": {"(+1/−1)": {"r²SCAN": -1.43, "HSE06": -1.66, "DD-PBE0": -2.18, "HISS": -2.02, "HSE06, relaxed": -1.68}, "(+1/0)": {"r²SCAN": -1.57, "HSE06": -1.7, "DD-PBE0": -2.27, "HISS": -2.17, "HSE06, relaxed": -1.72}, "(0/−1)": {"r²SCAN": -1.28, "HSE06": -1.62, "DD-PBE0": -2.09, "HISS": -1.87, "HSE06, relaxed": -1.64}}, "those_levels_over_the_valence_edge_eV": {"(+1/−1)": {"r²SCAN": 0.18, "HSE06": 1.17, "DD-PBE0": 1.92, "HISS": 1.74, "HSE06, relaxed": 1.18}, "(+1/0)": {"r²SCAN": 0.03, "HSE06": 1.13, "DD-PBE0": 1.83, "HISS": 1.58, "HSE06, relaxed": 1.14}, "(0/−1)": {"r²SCAN": 0.33, "HSE06": 1.21, "DD-PBE0": 2.01, "HISS": 1.89, "HSE06, relaxed": 1.23}}, "correlation_energy_U,_the_second_electron's_level_less_the_first's_eV": {"r²SCAN": 0.29, "HSE06": 0.08, "DD-PBE0": 0.18, "HISS": 0.31, "HSE06, relaxed": 0.08}, "stablest_of_these_charges_at_the_conduction_edge,_before_any_hop": {"r²SCAN": "−1", "HSE06": "−1", "DD-PBE0": "−1", "HISS": "−1", "HSE06, relaxed": "−1"}, "those_methods_agree_on_it": true, "formation_energy_of_this_site's_bare_vacancy,_before_any_settling_elsewhere,_by_charge_eV": {"+2": {"r²SCAN": 4.0, "HSE06": 4.36, "DD-PBE0": 5.41, "HISS": 5.16, "HSE06, relaxed": 4.39}, "0": {"r²SCAN": 4.11, "HSE06": 3.97, "DD-PBE0": 4.07, "HISS": 4.37, "HSE06, relaxed": 3.96}}, "energy_of_filling_it_from_½N₂,_with_electrons_at_the_conduction_edge_eV": {"from charge 0 to −1": {"r²SCAN": -0.83, "HSE06": -0.94, "DD-PBE0": -1.49, "HISS": -1.48, "HSE06, relaxed": -0.95}, "from charge +2 to −1": {"r²SCAN": -0.72, "HSE06": -1.33, "DD-PBE0": -2.83, "HISS": -2.27, "HSE06, relaxed": -1.38}}, "notes": ["At charge −1, the film doesn't go back once the defect is undone, but in r²SCAN stays 0.19 eV over where it began."], "note_on_the_runs": "A run of rough relaxations has up to four, with the time of all and the steps of the longest.", "run_times": ["rough r²SCAN relaxations of a search, in our DFT code, 42 runs (162 atoms): 68 to 3,635 s each on 4 vCPUs (AMD EPYC, Intel Xeon).", "relaxations with a learned potential, and not DFT, 2 runs (162 atoms): 7 to 8 s each on one shared H100.", "r²SCAN relaxation and single point, in our DFT code, 4 runs (162 atoms): 199 to 323 s each on 8 vCPUs (AMD EPYC, Intel Xeon).", "single points in HSE06, DD-PBE0, HISS, with the search for lower states, in our DFT code, 3 runs (162 atoms): 39 to 98 s each on one H100.", "HSE06 relaxation and single point, in our DFT code, 3 runs (162 atoms): 21 to 43 s each on one H100.", "r²SCAN force constants by finite differences, in our DFT code, 3 runs (162 atoms): 221 to 463 s each on 8 vCPUs (AMD EPYC, Intel Xeon).", "the molecule N₂ in each method, with its modes, in our DFT code (2 atoms): 127 s on 8 vCPUs (AMD EPYC).", "the molecule O₂ in each method, in our DFT code (2 atoms): 79 s on one H200.", "rough r²SCAN relaxations of a search, in our DFT code (162 atoms): 8 s on one H200.", "r²SCAN relaxation and single point, in our DFT code (162 atoms): 13 s on one H200.", "single points in HSE06, DD-PBE0, HISS, with the search for lower states, in our DFT code (162 atoms): 40 s on one H200.", "HSE06 relaxation and single point, in our DFT code (162 atoms): 18 s on one H200.", "single points in r²SCAN, HSE06, DD-PBE0, HISS, with the search for lower states, in our DFT code (162 atoms): 104 s on one H200.", "single points in HSE06, with the search for lower states, in our DFT code (162 atoms): 31 s on one H200."]}